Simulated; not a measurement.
{"material": "Cr(110) on LiYF₄(112) (scheelite structure)", "family": "metal films on oxides and halides", "design": {"metal": "Cr(110)", "substrate": "LiYF4(112)"}, "interface": "Cr(110) on LiYF₄(112) (scheelite structure)", "metal_structure": "bcc", "model": "A clean film on a clean face, at 0 K. It is strained to a common cell with at least six of its atoms to a layer, and never to a smaller one or a multiple of that, even where the two lattices match, so it usually meets the face at many different sites. The work of adhesion is the work to part them, or twice the metal's surface energy if that is less. The contact angle follows from it by the Young–Dupré equation.", "method": "r²SCAN+rVV10 with PAW at 450 eV, in our DFT code. The learned potential PET-MAD searched for the face's reconstruction and the film's placing, and DFT relaxed the lowest that it found, with the ceramic's lower half held and the film's outer layers rigid. There is no dipole correction. Each material's crystal and surface energy, and an insulator's band edges, were calculated once beforehand, and aren't among this design's timed runs.", "check_against_measurements": {"summary": "The work of adhesion was compared with published wetting, mostly read at second hand (Harding 1970, Ogino 1973, Li 1992, Gladkikh 2015, and others). Nearly all is of liquid drops, whose works were divided by 0.78, the median ratio of the liquids' measured tensions to the calculated surface energies. On 46 pairs, changes were 0.73 J/m² off, against 0.84 for predicting none, but changes of substrate alone were no better than predicting none, and Fe, Co and Ni on silica came out about 1 J/m² too low. So the least change is supported only for a change of metal. A single contact angle, fitted to all pairs, does better, at 0.60. Pairs that reacted in the laboratory were left out, though some are allowed here, such as Ti on MgO. The angle was not scored, and the height and the barrier are unchecked. Three pairs that were found later, on Y₂O₃ and BaTiO₃, were missed by 0.4 to 0.6 J/m², and leave those figures nearly as they are. Only 16 of the listed crystals were compared, so the rest are unchecked, as are films of Sb, Bi and compounds.", "properties": {"work of adhesion": {"bar": "missed, with an error in a change of 0.73 J/m² where at most 0.45 was allowed, and 73% of signs right where 80% were needed", "least_change_taken_as_resolved": "0.8 J/m²"}}, "failed": {"a work of adhesion's change between two substrates": "an error in a change of 0.68 J/m², against a bar of 0.45 and 0.60 for predicting no change"}}, "warnings": ["This method makes chromium far too magnetic, with 2.4 to 2.8 μB inside test films and a lattice constant of 2.945 Å in our DFT code, and 2.7 μB and 2.950 Å for the crystal in VASP, against a measured 0.62 μB and 2.884 Å (as quoted by Harris-Lee et al. 2021, arXiv:2103.02532). Held nonmagnetic, in cells of other strains, its surface energy was a quarter higher, and its work to part about 0.1 J/m² higher on three oxides and 1.0 higher on one nitride. So its values needn't be real chromium's.", "The pair was screened for reactions by a potential with no spin, which can miss this metal's."], "work_of_adhesion_J_per_m2": 0.87, "work_to_part_J_per_m2": 0.87, "work_to_part_before_sides_relax_J_per_m2": 1.3, "work_to_part_by_PET_MAD_J_per_m2": 0.86, "given_back_as_sides_relax_J_per_m2": {"film": 0.1, "ceramic": 0.32}, "contact_angle_degrees": 136, "metal_surface_energy_J_per_m2": 3.13, "ceramic_surface_energy_mean_of_both_faces_J_per_m2": 0.75, "first_layer_above_highest_ceramic_atom_angstrom": 1.8, "first_layer_to_nearest_ceramic_atom": {"Cr–F": {"least_angstrom": 2.05, "mean_angstrom": 2.62, "film_atoms": 16, "film_atoms_near_the_least": 8, "near_means_within_angstrom": 0.35}, "Cr–Li": {"least_angstrom": 3.18, "mean_angstrom": 3.71, "film_atoms": 16, "film_atoms_near_the_least": 10, "near_means_within_angstrom": 0.35}, "Cr–Y": {"least_angstrom": 3.19, "mean_angstrom": 3.65, "film_atoms": 16, "film_atoms_near_the_least": 6, "near_means_within_angstrom": 0.35}}, "in_the_top_angstrom_of_a_cell_of_the_bare_face": "4 F", "area_angstrom2": 93.8, "film_principal_strains": [0.0147, -0.0575], "angle_as_laid_between_film_shortest_in_plane_bond_and_face_shortest_repeat_degrees": 20.5, "k_mesh": [3, 3, 1], "electron_barrier_with_HSE06_edges_eV": 3.65, "ceramic_HSE06_gap_on_its_mesh_eV": 10.41, "barrier_range_over_the_middle_atoms_eV": 0.56, "barrier_definition": "The bulk's HSE06 conduction edge, lined up on the electrostatic potential at the slab's middle atoms, less the slab's r²SCAN+rVV10 Fermi level. The range is the span of those atoms' line-ups. That span is between single sites of a thin, relaxed slab, and isn't the mean's error. In 173 test designs the innermost atoms alone moved the mean by at most about 0.25 eV.", "bulk_HSE06_and_r2SCAN_edges_seconds_on_16_CPUs": 134, "crystals": ["LiYF₄ is indexed in I41/a, with a = 5.135 Å, c = 10.692 Å, as DFT relaxed it. It started from the Crystallography Open Database's entry 2001129, which PET-MAD relaxed first."], "structure_relaxed_by_PET_MAD": {"cell_angstrom": [[-7.261, 6.462, 0.0], [-7.261, -6.462, 0.0], [0.0, 0.0, 27.166]], "elements": ["F", "F", "F", "F", "F", "F", "F", "F", "Li", "Li", "Li", "Li", "Y", "Y", "Y", "Y", "F", "F", "F", "F", "F", "F", "F", "F", "F", "F", "F", "F", "F", "F", "F", "F", "Li", "Li", "Li", "Li", "Y", "Y", "Y", "Y", "F", "F", "F", "F", "F", "F", "F", "F", "F", "F", "F", "F", "F", "F", "F", "F", "Li", "Li", "Li", "Li", "Y", "Y", "Y", "Y", "F", "F", "F", "F", "F", "F", "F", "F", "Cr", "Cr", "Cr", "Cr", "Cr", "Cr", "Cr", "Cr", "Cr", "Cr", "Cr", "Cr", "Cr", "Cr", "Cr", "Cr", "Cr", "Cr", "Cr", "Cr", "Cr", "Cr", "Cr", "Cr", "Cr", "Cr", "Cr", "Cr", "Cr", "Cr", "Cr", "Cr", "Cr", "Cr", "Cr", "Cr", "Cr", "Cr", "Cr", "Cr", "Cr", "Cr", "Cr", "Cr", "Cr", "Cr", "Cr", "Cr", "Cr", "Cr", "Cr", "Cr", "Cr", "Cr", "Cr", "Cr", "Cr", "Cr", "Cr", "Cr", "Cr", "Cr", "Cr", "Cr"], "positions_angstrom": [[-1.198, 0.809, 5.5], [-8.459, 0.809, 5.5], [-5.635, 1.029, 5.938], [-12.896, 1.029, 5.938], [-10.982, -1.295, 5.834], [-3.721, -1.295, 5.834], [-7.106, 4.51, 6.214], [-7.106, -1.952, 6.214], [-12.624, -0.77, 6.499], [-5.363, -0.77, 6.499], [-3.734, 2.269, 6.659], [-10.995, 2.269, 6.659], [-9.093, -0.933, 6.69], [-1.832, -0.933, 6.69], [-7.234, -4.217, 6.705], [-7.234, 2.245, 6.705], [-9.295, -3.234, 6.669], [-9.295, 3.228, 6.669], [-5.236, 2.961, 7.533], [-5.236, -3.502, 7.533], [-3.098, 0.779, 7.56], [-10.359, 0.779, 7.56], [-7.612, -6.054, 7.892], [-7.612, 0.409, 7.892], [-12.287, -1.01, 8.483], [-5.026, -1.01, 8.483], [-9.491, -1.293, 8.842], [-2.23, -1.293, 8.842], [-7.491, -3.393, 8.804], [-7.491, 3.07, 8.804], [-3.422, 2.619, 9.544], [-10.683, 2.619, 9.544], [-9.077, -2.888, 9.684], [-9.077, 3.574, 9.684], [-7.261, -6.119, 9.683], [-7.261, 0.343, 9.683], [-5.446, 3.574, 9.684], [-5.446, -2.888, 9.684], [-3.631, 0.343, 9.683], [-10.892, 0.343, 9.683], [-5.654, 1.298, 9.864], [-12.915, 1.298, 9.864], [-1.625, 0.758, 10.65], [-8.887, 0.758, 10.65], [-6.861, 5.183, 10.537], [-6.861, -1.28, 10.537], [-11.32, -1.516, 10.882], [-4.059, -1.516, 10.882], [-8.667, -3.108, 11.643], [-8.667, 3.354, 11.643], [-5.919, 3.131, 11.831], [-5.919, -3.331, 11.831], [-3.875, 1.013, 11.942], [-11.136, 1.013, 11.942], [-7.06, 0.578, 12.637], [-7.06, -5.884, 12.637], [-5.467, 1.565, 12.716], [-12.728, 1.565, 12.716], [-10.881, -1.758, 12.64], [-3.62, -1.758, 12.64], [-9.158, -4.984, 12.83], [-9.158, 1.479, 12.83], [-7.24, -1.663, 12.68], [-7.24, 4.799, 12.68], [-9.329, -0.79, 12.948], [-2.068, -0.79, 12.948], [-12.463, -1.518, 13.546], [-5.202, -1.518, 13.546], [-3.259, 3.14, 13.509], [-10.52, 3.14, 13.509], [-7.417, -3.499, 13.951], [-7.417, 2.964, 13.951], [-9.658, -0.871, 15.63], [-13.461, 2.242, 15.714], [-14.305, 6.377, 15.77], [-10.594, 2.97, 15.511], [-11.644, 7.254, 15.758], [-7.994, 4.032, 15.744], [-16.211, 1.51, 15.889], [-12.548, -1.449, 15.553], [-17.856, 2.97, 15.511], [-14.305, -0.085, 15.77], [-15.256, 4.032, 15.744], [-11.644, 0.792, 15.758], [-12.548, 5.013, 15.553], [-8.95, 1.51, 15.889], [-9.658, 5.591, 15.63], [-6.2, 2.242, 15.714], [-16.594, 3.59, 17.597], [-12.966, 0.326, 17.667], [-13.861, 4.368, 17.596], [-10.259, 1.139, 17.649], [-11.139, 5.145, 17.542], [-7.484, 1.976, 17.644], [-15.681, -0.499, 17.651], [-19.319, 2.811, 17.552], [-11.139, -1.317, 17.542], [-14.745, 1.976, 17.644], [-15.681, 5.964, 17.651], [-12.058, 2.811, 17.552], [-12.966, 6.788, 17.667], [-9.332, 3.59, 17.597], [-17.521, 1.139, 17.649], [-13.861, -2.094, 17.596], [-9.788, -0.879, 19.584], [-13.418, 2.352, 19.584], [-14.326, 6.391, 19.584], [-10.695, 3.16, 19.584], [-11.603, 7.199, 19.584], [-7.972, 3.968, 19.584], [-16.141, 1.545, 19.584], [-12.511, -1.686, 19.584], [-17.957, 3.16, 19.584], [-14.326, -0.071, 19.584], [-15.234, 3.968, 19.584], [-11.603, 0.737, 19.584], [-12.511, 4.776, 19.584], [-8.88, 1.545, 19.584], [-9.788, 5.584, 19.584], [-6.157, 2.352, 19.584], [-16.595, 3.564, 21.666], [-12.964, 0.333, 21.666], [-13.872, 4.372, 21.666], [-10.242, 1.141, 21.666], [-11.149, 5.18, 21.666], [-7.519, 1.948, 21.666], [-15.688, -0.475, 21.666], [-19.318, 2.756, 21.666], [-11.149, -1.283, 21.666], [-14.78, 1.948, 21.666], [-15.688, 5.988, 21.666], [-12.057, 2.756, 21.666], [-12.965, 6.795, 21.666], [-9.334, 3.564, 21.666], [-17.503, 1.141, 21.666], [-13.872, -2.09, 21.666]]}, "structure_relaxed_by_DFT": {"cell_angstrom": [[-7.261, 6.462, 0.0], [-7.261, -6.462, 0.0], [0.0, 0.0, 27.166]], "elements": ["F", "F", "F", "F", "F", "F", "F", "F", "Li", "Li", "Li", "Li", "Y", "Y", "Y", "Y", "F", "F", "F", "F", "F", "F", "F", "F", "F", "F", "F", "F", "F", "F", "F", "F", "Li", "Li", "Li", "Li", "Y", "Y", "Y", "Y", "F", "F", "F", "F", "F", "F", "F", "F", "F", "F", "F", "F", "F", "F", "F", "F", "Li", "Li", "Li", "Li", "Y", "Y", "Y", "Y", "F", "F", "F", "F", "F", "F", "F", "F", "Cr", "Cr", "Cr", "Cr", "Cr", "Cr", "Cr", "Cr", "Cr", "Cr", "Cr", "Cr", "Cr", "Cr", "Cr", "Cr", "Cr", "Cr", "Cr", "Cr", "Cr", "Cr", "Cr", "Cr", "Cr", "Cr", "Cr", "Cr", "Cr", "Cr", "Cr", "Cr", "Cr", "Cr", "Cr", "Cr", "Cr", "Cr", "Cr", "Cr", "Cr", "Cr", "Cr", "Cr", "Cr", "Cr", "Cr", "Cr", "Cr", "Cr", "Cr", "Cr", "Cr", "Cr", "Cr", "Cr", "Cr", "Cr", "Cr", "Cr", "Cr", "Cr", "Cr", "Cr"], "positions_angstrom": [[-1.198, 0.809, 5.5], [-8.459, 0.809, 5.5], [-5.635, 1.029, 5.938], [-12.896, 1.029, 5.938], [-10.982, -1.295, 5.834], [-3.721, -1.295, 5.834], [-7.106, 4.51, 6.214], [-7.106, -1.952, 6.214], [-12.624, -0.77, 6.499], [-5.363, -0.77, 6.499], [-3.734, 2.269, 6.659], [-10.995, 2.269, 6.659], [-9.093, -0.933, 6.69], [-1.832, -0.933, 6.69], [-7.234, -4.217, 6.705], [-7.234, 2.245, 6.705], [-9.295, -3.234, 6.669], [-9.295, 3.228, 6.669], [-5.236, 2.961, 7.533], [-5.236, -3.502, 7.533], [-3.098, 0.779, 7.56], [-10.359, 0.779, 7.56], [-7.612, -6.054, 7.892], [-7.612, 0.409, 7.892], [-12.287, -1.01, 8.483], [-5.026, -1.01, 8.483], [-9.491, -1.293, 8.842], [-2.23, -1.293, 8.842], [-7.491, -3.393, 8.804], [-7.491, 3.07, 8.804], [-3.422, 2.619, 9.544], [-10.683, 2.619, 9.544], [-9.077, -2.888, 9.684], [-9.077, 3.574, 9.684], [-7.261, -6.119, 9.683], [-7.261, 0.343, 9.683], [-5.446, 3.574, 9.684], [-5.446, -2.888, 9.684], [-3.631, 0.343, 9.683], [-10.892, 0.343, 9.683], [-5.65, 1.304, 9.814], [-12.911, 1.304, 9.814], [-1.623, 0.807, 10.559], [-8.884, 0.807, 10.559], [-6.861, 5.18, 10.489], [-6.861, -1.282, 10.489], [-11.321, -1.515, 10.872], [-4.06, -1.515, 10.872], [-8.634, -3.101, 11.57], [-8.634, 3.361, 11.57], [-5.907, 3.144, 11.812], [-5.907, -3.318, 11.812], [-3.857, 1.034, 11.899], [-11.118, 1.034, 11.899], [-7.032, 0.609, 12.479], [-7.032, -5.853, 12.479], [-5.442, 1.591, 12.716], [-12.704, 1.591, 12.716], [-10.885, -1.722, 12.651], [-3.624, -1.722, 12.651], [-9.106, -4.957, 12.76], [-9.106, 1.506, 12.76], [-7.238, -1.634, 12.64], [-7.238, 4.829, 12.64], [-9.297, -0.752, 12.785], [-2.035, -0.752, 12.785], [-12.492, -1.43, 13.53], [-5.231, -1.43, 13.53], [-3.23, 3.138, 13.484], [-10.491, 3.138, 13.484], [-7.449, -3.477, 13.94], [-7.449, 2.985, 13.94], [-9.776, -0.864, 15.745], [-13.498, 2.255, 15.724], [-14.414, 6.353, 15.806], [-10.7, 3.088, 15.526], [-11.651, 7.188, 15.804], [-8.013, 3.958, 15.765], [-16.211, 1.494, 15.947], [-12.534, -1.676, 15.591], [-17.961, 3.088, 15.526], [-14.414, -0.11, 15.806], [-15.274, 3.958, 15.765], [-11.651, 0.726, 15.804], [-12.534, 4.786, 15.591], [-8.95, 1.494, 15.947], [-9.776, 5.598, 15.746], [-6.237, 2.255, 15.724], [-16.636, 3.542, 17.869], [-12.998, 0.295, 17.863], [-13.9, 4.331, 17.852], [-10.29, 1.115, 17.896], [-11.185, 5.123, 17.828], [-7.544, 1.92, 17.908], [-15.723, -0.536, 17.897], [-19.354, 2.751, 17.824], [-11.185, -1.339, 17.828], [-14.805, 1.92, 17.908], [-15.723, 5.926, 17.897], [-12.093, 2.751, 17.824], [-12.998, 6.757, 17.863], [-9.375, 3.542, 17.869], [-17.551, 1.115, 17.896], [-13.9, -2.132, 17.852], [-9.821, -0.914, 19.976], [-13.452, 2.317, 19.976], [-14.359, 6.356, 19.976], [-10.728, 3.125, 19.976], [-11.636, 7.164, 19.976], [-8.006, 3.933, 19.976], [-16.174, 1.509, 19.976], [-12.544, -1.722, 19.976], [-17.99, 3.125, 19.976], [-14.359, -0.106, 19.976], [-15.267, 3.933, 19.976], [-11.636, 0.702, 19.976], [-12.544, 4.74, 19.976], [-8.913, 1.509, 19.976], [-9.821, 5.548, 19.976], [-6.19, 2.317, 19.976], [-16.628, 3.529, 22.059], [-12.998, 0.298, 22.059], [-13.905, 4.337, 22.059], [-10.275, 1.105, 22.059], [-11.182, 5.144, 22.059], [-7.552, 1.913, 22.059], [-15.721, -0.51, 22.059], [-19.351, 2.721, 22.059], [-11.182, -1.318, 22.059], [-14.813, 1.913, 22.059], [-15.721, 5.952, 22.059], [-12.09, 2.721, 22.059], [-12.998, 6.76, 22.059], [-9.367, 3.529, 22.059], [-17.536, 1.105, 22.059], [-13.905, -2.126, 22.059]]}, "run_times": ["search of a film's placings with PET-MAD (136 atoms): 102 s on 16 vCPUs (AMD EPYC).", "r²SCAN+rVV10 relaxation of a slab in our DFT code (136 atoms): 527 s on 60 vCPUs (Intel Xeon).", "r²SCAN+rVV10 relaxation of a slab in our DFT code, 5 runs (64 to 72 atoms): 63 to 384 s each on 16 vCPUs (AMD EPYC, Intel Xeon).", "r²SCAN+rVV10 levels of a slab in our DFT code (136 atoms): 159 s on 60 vCPUs (Intel Xeon)."]}